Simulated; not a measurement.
{"formula": "Na3NpGe2Te6", "space_group": "C2/m", "property": "Bader charges", "method": {"name": "r²SCAN+rVV10, with Bader's analysis of the density", "program": "our DFT code", "known_error": "In our tests on over 100 crystals, our DFT code's and VASP's mean charges of an element differed by 0.01 e in the median, and by about 0.3 e at most, in perchlorates, where our DFT code's match a calculation with all the electrons."}, "notes": ["A Bader charge is not an oxidation state: in a salt it's usually smaller, and in an alloy it also counts how the atoms share the space.", "Our own script averages the atoms' charges, and gives any maximum of the density on a bond between two like atoms of a non-metal or metalloid to those atoms.", "Electrons between the atoms, as in an electride, count as an atom's unless the density has a maximum there.", "The values leave out spin–orbit coupling.", "The remaining notes are on the crystal's structure and ground state.", "A partly filled 5f shell has several states in r²SCAN, and a calculation can end in one that is up to 0.1 eV per atom above the lowest, with another gap and another ranking of the magnetic orders. In our tests, r²SCAN's volumes for metals with moments on uranium, plutonium or americium ran from 6% too small to 15% too large.", "The ground state's moments on neptunium are the spins alone, without the orbital moments that spin–orbit coupling brings. The real moments on neptunium, and their order, may be quite different, and in many such metals they vanish.", "r²SCAN+rVV10 can give a metal moments that are too large, or that the real one lacks, and can choose the wrong order."], "caution": "The crystal's structure or ground state is in some doubt; see the notes after the results.", "structure": {"cell": {"a": 7.485, "b": 12.942, "c": 7.758, "beta": 108.73}, "sites": [["Na", "2a", 0, 0, 0], ["Na", "4g", 0, 0.3335, 0], ["Np", "2d", 0, 0.5, 0.5], ["Ge", "4h", 0, 0.1667, 0.5], ["Te", "4i", 0.2354, 0, 0.7248], ["Te", "8j", 0.2447, 0.3301, 0.7246]], "relaxed_in": "r²SCAN+rVV10", "starting_structure": "a calculated one from the Alexandria database"}, "values": {"mean_charges_e": {"Na": 0.84, "Np": 1.68, "Ge": 0.54, "Te": -0.88}, "mean_basin_volumes_Å3": {"Na": 10.1, "Np": 22.1, "Ge": 19.5, "Te": 44.0}}, "ground_state": {"method": "r²SCAN+rVV10", "program": "our DFT code", "energy_above_hull_meV_per_atom": 89, "magnetic_order": "ferromagnetic", "kind_of_order_is_decided_in_this_method": false}, "notes_on_the_results": {"notes": ["The remaining notes are on the crystal's structure and ground state.", "The magnetic order is undecided, since the orders that were compared may have ended in different structures or states.", "The ground state's Fermi level lies about 0.3 eV below a gap of about 0.4 eV, with 1 hole between them for every 12 atoms. DFT can miss strong correlation in the 5f bands of neptunium, so the real states at the Fermi level may be quite different."]}, "run_times": {"this_property": ["Our DFT code, r²SCAN+rVV10 single point with Bader charges (12 atoms, 294 k-points, spin-polarised): 4.0 min on 16 vCPUs (Intel Xeon)."]}}